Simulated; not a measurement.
{"formula": "Li4Ni3Ti3Sn2O16", "space_group": "P1", "property": "Mössbauer parameters", "of": {"nucleus": "119Sn"}, "method": {"name": "r²SCAN", "program": "dft", "known_error": "In our tests its isomer shifts missed 27 measured ones by 0.12 mm/s on average, and its splittings were typically a quarter off, and too large for tin(II)."}, "notes": ["The parameters are for atoms at rest. Velocities are for the γ ray of 23.87 keV. They are calculated without the U, on the structure and in the magnetic order that r²SCAN+U gave. The splitting has the sign of eQVzz, for the excited level's tabulated quadrupole moment Q of −132 mb (Stone, IAEA, INDC(NDS)-0833, 2021). A site's number counts its element's sites in the structure's order.", "The hyperfine field rests on the calculated magnetic order, leaves out its orbital and dipolar parts, and isn't given as a value. At Sb in Pd₂MnSb it was 15% too large (Phys. Rev. C 13, OSTI 7362589).", "The isomer shift is against CaSnO₃ or SnO₂, from the density at the nucleus by a straight line that is fitted to the measured shifts of 27 sites. How well it ranks similar crystals hasn't been tested.", "Spin–orbit coupling is left out, which can move the gradients at and beside Sn. In our tests it moved some heavy elements' by next to nothing, and Bi's in Bi₂Se₃ by over half.", "The gradients are those of the magnetic state, whose order, uneven filling of the orbitals or slight distortion can give a site a gradient or an asymmetry that the structure's symmetry forbids.", "The remaining notes are on the crystal's structure and ground state.", "In our tests on oxides of divalent Mn or Ni, the gap in r²SCAN with a U was mostly too narrow, by up to 1.8 eV.", "r²SCAN+U can choose the wrong magnetic order, or give one to a crystal that really has none."], "caution": "The crystal's structure or ground state is in some doubt; see the notes after the results.", "structure": {"cell": {"a": 5.855, "b": 5.893, "c": 9.626, "alpha": 89.74, "beta": 89.64, "gamma": 60.19}, "sites": [["Li", "1a", 0, 0, 0], ["Li", "1a", 0.0067, 0.9998, 0.4978], ["Li", "1a", 0.3286, 0.3307, 0.9055], ["Li", "1a", 0.6584, 0.6718, 0.3985], ["Ni", "1a", 0.1647, 0.1696, 0.217], ["Ni", "1a", 0.1626, 0.6615, 0.2206], ["Ni", "1a", 0.3336, 0.8339, 0.7185], ["Ti", "1a", 0.6552, 0.1675, 0.2201], ["Ti", "1a", 0.8149, 0.3442, 0.7217], ["Ti", "1a", 0.8211, 0.8343, 0.7199], ["Sn", "1a", 0.3121, 0.3433, 0.4935], ["Sn", "1a", 0.6525, 0.6723, 0.9997], ["O", "1a", 0.0289, 0.4821, 0.3333], ["O", "1a", 0.1408, 0.177, 0.6046], ["O", "1a", 0.141, 0.6838, 0.602], ["O", "1a", 0.3072, 0.8452, 0.1098], ["O", "1a", 0.3361, 0.3087, 0.1116], ["O", "1a", 0.4617, 0.4978, 0.3379], ["O", "1a", 0.4979, 0.0362, 0.3506], ["O", "1a", 0.5189, 0.5097, 0.8477], ["O", "1a", 0.5245, 0.966, 0.8499], ["O", "1a", 0.6599, 0.1719, 0.6077], ["O", "1a", 0.6801, 0.6598, 0.6086], ["O", "1a", 0.8148, 0.3266, 0.1016], ["O", "1a", 0.8417, 0.8333, 0.111], ["O", "1a", 0.9593, 0.5207, 0.8408], ["O", "1a", 0.9795, 0.0101, 0.8139], ["O", "1a", 0.991, 0.0269, 0.3135]], "relaxed_in": "r²SCAN+U (U = 2.4 eV on Ni and 1.4 eV on Ti)", "starting_structure": "a calculated one from the Materials Project"}, "values": {"sites": {"Sn1": {"isomer_shift_mm_per_s": 0.2, "quadrupole_splitting_mm_per_s": -0.46, "Vzz_1e21_V_per_m2": 5.19, "asymmetry": 0.67, "Vzz_axis": "at 69° to its shortest bond (to O)", "contact_hyperfine_field_T": null}, "Sn2": {"isomer_shift_mm_per_s": 0.2, "quadrupole_splitting_mm_per_s": 0.48, "Vzz_1e21_V_per_m2": -5.62, "asymmetry": 0.42, "Vzz_axis": "towards a neighbouring O", "contact_hyperfine_field_T": null}}, "mean_isomer_shift_mm_per_s": 0.2}, "ground_state": {"method": "r²SCAN+U", "program": "dft", "energy_above_hull_meV_per_atom": 32, "magnetic_order": "ferromagnetic", "kind_of_order_is_decided_in_this_method": false}, "notes_on_the_results": {"notes": ["At Sn1 the calculation gives a contact hyperfine field of +2.2 T, counted as positive along the crystal's net spin moment.", "At Sn2 the calculation gives a contact hyperfine field of +4.4 T, counted as positive along the crystal's net spin moment.", "By Löwdin's projections, Sn1's valence shell holds 0.84 s and 1.46 p electrons, of which the p orbital along the axis of Vzz holds 0.48 electrons, and the two across it 0.49 each on average; Sn2's valence shell holds 0.83 s and 1.46 p electrons, of which the p orbital along the axis of Vzz holds 0.49 electrons, and the two across it 0.48 each on average. These counts move charge from anions to cations, so they compare only between sites with like neighbours, and to about 0.03 electron. In our tests an imbalance of under 0.2 electron followed the gradient poorly. In a few test crystals an s electron was worth about +3.6 mm/s of shift, and a p electron −0.4.", "The remaining notes are on the crystal's structure and ground state.", "The magnetic order is undecided, since the lowest states are too close to rank with confidence.", "The electrons with a U may settle in several states, and this is the lowest that a search found in this cell."]}, "run_times": {"this_property": ["r²SCAN single point, 3 runs (28 atoms, spin-polarised): from 76 s (32 k-points) to 5.6 min (168 k-points) on 16 vCPUs (Intel Xeon), summing to 11 min.", "r²SCAN single point with electric field gradients (28 atoms, 168 k-points, spin-polarised): 3.8 min on 16 vCPUs (Intel Xeon).", "Together these used 3.9 vCPU-hours."]}}